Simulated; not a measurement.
{"material": "amorphous Ti₀.₈La₀.₂O₁.₉ on 4H-SiC", "family": "amorphous insulators on GaN and silicon carbide", "design": {"channel": "4H-SiC", "host": "Ti", "guest": "La", "share": 0.2, "nitrogen": 0}, "what": "one cell of amorphous Ti₀.₈La₀.₂O₁.₉", "formula": "La8Ti32O76", "method": "Quenched from the melt with the learned potential PET-MAD, which also gave the vibrations, and relaxed with its cell in r²SCAN (our DFT code). The gap with vibrations is from one snapshot, so its difference from the gap at rest is noisy. A gap is at Γ. It passes over one filled level for every 20 anions, and up to as many empty ones that are spread over fewer than ten atoms. The number of empty levels that are passed over is 1 in r²SCAN, 1 in HSE06, and in dielectric-dependent PBE0 1 at rest and 2 in the snapshot. So those four gaps may not all end on the same level. With 1 empty level passed over in each, and the same filled ones, the gaps would be 3.39, 4.60, 4.99 and 4.50 eV. Our DFT code is version 0.2.0, and VASP is version 6.6.1, in our patched build r10. PET-MAD gives forces in two ways, as the gradient of its energy and by a quicker direct prediction, which needn't agree with it. This cell was quenched with the gradient, and the glasses in the method's own check against measurements with the direct forces. The optical permittivity is from r²SCAN in VASP.", "check_against_measurements": {"summary": "Barriers for holes were compared with 18 photoemission values from three groups, mostly of simple oxides on GaN. A change of insulator within one group's values was 0.63 eV off, against 1.03 eV for predicting no change, but among the metal oxides alone it was hardly better than predicting no change. Barriers for electrons failed the same check (1.6 eV off, no better than no change), and oxynitrides, the interface's own dipole and the other properties are unchecked.", "properties": {"barrier for holes": {"bar": "missed, with an error in a change of 0.63 eV, where 0.5 was allowed and predicting no change gives 1.03", "least_change_taken_as_resolved": "0.65 eV"}}, "failed": {"barrier for electrons": "an error in a change of 1.63 eV, against a bar of 0.50 and 1.60 for predicting no change"}}, "known_limit": "Against 12 measured cases on GaN and SiC, ten of this method's conduction edges were within about 0.8 eV, as often high as low. MgO's was about 3 eV too low, and that of an oxide of Al and Ti 1.5 eV too high. So a change in the barrier for electrons between insulators was no better than predicting none.", "caveats": ["By our own rule, a cell is partly crystallised if its cations' strongest Bragg peak is over half a perfect crystal's. Glassy ones have 0.15 to 0.4 of it, and some lie between.", "The hybrid's gaps of these glasses can miss those of real films by about 2 eV either way. Silica's is 9.9 eV against a measured 8.9 (Afanas'ev and Stesmans, 2000), and MgO's barriers on GaN are 2.3 eV for holes and 0.1 for electrons, against a measured 1.2 and 2.8 (Supardan and colleagues, 2019)."], "quench_ps": 14.4, "partly_crystallised": false, "density_g_cm3": 4.112, "optical_permittivity_zz": 4.729, "gap_ev": {"r2scan": 3.389, "hse06": 4.599, "dielectric_dependent_pbe0": 4.99, "dielectric_dependent_pbe0_with_vibrations": 4.603}, "cations": {"La": {"anions_around": 7.125, "median_bond_angstrom": 2.495}, "Ti": {"anions_around": 5.375, "median_bond_angstrom": 1.925}}, "largest_force_left_ev_angstrom": 0.044, "structure_from_learned_potential": {"lattice_angstrom": [[11.628, 0.0, 0.0], [0.0, 11.628, 0.0], [0.0, 0.0, 11.628]], "sites_fractional": [["O", 0.2918, 0.205, 0.1434], ["O", 0.9291, 0.4807, 0.4526], ["O", 0.5503, 0.1483, 0.5178], ["O", 0.6982, 0.6658, 0.2577], ["Ti", 0.2336, 0.5583, 0.2245], ["O", 0.0905, 0.9306, 0.4798], ["O", 0.5264, 0.4665, 0.8523], ["Ti", 0.9479, 0.1498, 0.3826], ["Ti", 0.3044, 0.278, 0.2983], ["Ti", 0.5428, 0.9976, 0.4782], ["O", 0.4423, 0.2794, 0.3564], ["La", 0.6707, 0.1261, 0.7082], ["Ti", 0.3508, 0.8088, 0.652], ["O", 0.8457, 0.998, 0.0127], ["Ti", 0.9611, 0.0058, 0.5895], ["O", 0.2216, 0.6803, 0.1117], ["Ti", 0.7415, 0.607, 0.9769], ["Ti", 0.8173, 0.8085, 0.7757], ["Ti", 0.5542, 0.6481, 0.28], ["Ti", 0.7918, 0.3763, 0.4374], ["O", 0.2423, 0.8831, 0.2982], ["O", 0.0804, 0.752, 0.2768], ["O", 0.7467, 0.2577, 0.1047], ["O", 0.2819, 0.4105, 0.1951], ["Ti", 0.0678, 0.4075, 0.402], ["Ti", 0.6883, 0.9776, 0.9622], ["O", 0.3094, 0.6107, 0.3452], ["O", 0.4047, 0.7569, 0.8211], ["O", 0.4923, 0.543, 0.1777], ["O", 0.2665, 0.3673, 0.7464], ["O", 0.4575, 0.1072, 0.7585], ["La", 0.2424, 0.055, 0.5459], ["O", 0.636, 0.376, 0.4613], ["O", 0.175, 0.8532, 0.9267], ["O", 0.429, 0.9208, 0.5698], ["O", 0.6622, 0.9347, 0.124], ["Ti", 0.6482, 0.4345, 0.7747], ["Ti", 0.5071, 0.3087, 0.5041], ["O", 0.4369, 0.0064, 0.1334], ["O", 0.4887, 0.7843, 0.2308], ["O", 0.2461, 0.129, 0.3428], ["O", 0.9666, 0.8696, 0.8304], ["O", 0.5407, 0.9015, 0.9295], ["O", 0.6621, 0.9598, 0.5741], ["O", 0.7339, 0.9652, 0.8121], ["Ti", 0.6433, 0.2716, 0.9967], ["O", 0.0364, 0.1588, 0.5212], ["O", 0.2257, 0.3569, 0.4165], ["O", 0.0833, 0.375, 0.5782], ["O", 0.8791, 0.1212, 0.6697], ["O", 0.6523, 0.523, 0.6364], ["O", 0.1074, 0.5269, 0.8294], ["Ti", 0.3311, 0.321, 0.034], ["Ti", 0.1344, 0.8765, 0.7779], ["O", 0.6992, 0.2951, 0.8462], ["O", 0.8592, 0.8165, 0.3605], ["Ti", 0.9898, 0.9498, 0.9698], ["O", 0.8474, 0.5754, 0.0883], ["O", 0.6735, 0.4524, 0.0371], ["O", 0.0676, 0.0769, 0.9575], ["O", 0.7507, 0.7654, 0.9231], ["La", 0.3636, 0.0136, 0.9389], ["Ti", 0.1378, 0.7942, 0.4246], ["O", 0.6359, 0.7529, 0.7272], ["La", 0.2524, 0.6486, 0.905], ["O", 0.3514, 0.4857, 0.9922], ["O", 0.5399, 0.3095, 0.6796], ["O", 0.7205, 0.7257, 0.5099], ["O", 0.0943, 0.5178, 0.2884], ["O", 0.7958, 0.4394, 0.2863], ["O", 0.3518, 0.2246, 0.9073], ["O", 0.8686, 0.8805, 0.6177], ["O", 0.3343, 0.2333, 0.5967], ["O", 0.6521, 0.9373, 0.3597], ["Ti", 0.308, 0.0177, 0.2399], ["Ti", 0.9608, 0.2593, 0.6425], ["Ti", 0.6055, 0.6576, 0.5914], ["Ti", 0.2528, 0.3891, 0.5811], ["O", 0.9483, 0.3654, 0.0938], ["O", 0.0109, 0.8673, 0.1065], ["La", 0.8377, 0.9458, 0.2177], ["Ti", 0.1359, 0.3767, 0.8393], ["O", 0.5223, 0.6264, 0.4395], ["La", 0.0179, 0.5829, 0.6423], ["O", 0.8725, 0.6806, 0.7272], ["Ti", 0.5416, 0.9262, 0.2274], ["O", 0.8737, 0.0199, 0.4431], ["O", 0.9718, 0.0887, 0.2417], ["O", 0.8152, 0.2324, 0.3931], ["La", 0.0633, 0.2123, 0.1084], ["Ti", 0.5094, 0.497, 0.0301], ["O", 0.8398, 0.3429, 0.6024], ["Ti", 0.5564, 0.761, 0.8648], ["O", 0.4414, 0.9985, 0.3464], ["O", 0.4054, 0.441, 0.5284], ["O", 0.0283, 0.2884, 0.3202], ["O", 0.0395, 0.6933, 0.4847], ["O", 0.0147, 0.2956, 0.7858], ["O", 0.7592, 0.5285, 0.8479], ["O", 0.4957, 0.327, 0.052], ["Ti", 0.1585, 0.8275, 0.1603], ["O", 0.0876, 0.0073, 0.6852], ["O", 0.2288, 0.5449, 0.5759], ["O", 0.6171, 0.1166, 0.9564], ["Ti", 0.3634, 0.6024, 0.4984], ["Ti", 0.8115, 0.412, 0.1313], ["La", 0.9007, 0.6327, 0.3045], ["O", 0.2225, 0.9746, 0.1113], ["O", 0.4394, 0.6721, 0.6274], ["O", 0.2762, 0.762, 0.5156], ["Ti", 0.771, 0.8703, 0.481], ["O", 0.5715, 0.6468, 0.9793], ["O", 0.1753, 0.7393, 0.7217], ["O", 0.1713, 0.3414, 0.9859], ["O", 0.2833, 0.9364, 0.7339], ["Ti", 0.4063, 0.2482, 0.7464]]}, "structure_after_r2scan": {"lattice_angstrom": [[11.45, 0.107, 0.204], [0.107, 11.784, -0.021], [0.204, -0.021, 11.553]], "sites_fractional": [["O", 0.2871, 0.2023, 0.1269], ["O", 0.9299, 0.4851, 0.445], ["O", 0.5562, 0.1492, 0.5158], ["O", 0.6906, 0.6381, 0.2558], ["Ti", 0.2651, 0.5596, 0.2179], ["O", 0.1009, 0.9289, 0.4693], ["O", 0.5296, 0.4699, 0.8568], ["Ti", 0.9663, 0.1555, 0.374], ["Ti", 0.3027, 0.2709, 0.29], ["Ti", 0.5382, 0.9993, 0.4909], ["O", 0.4423, 0.2713, 0.3491], ["La", 0.6797, 0.1292, 0.7033], ["Ti", 0.3473, 0.8112, 0.6777], ["O", 0.8464, 0.0077, 0.0176], ["Ti", 0.9704, 0.0004, 0.5767], ["O", 0.2279, 0.676, 0.1158], ["Ti", 0.7465, 0.5983, 0.9745], ["Ti", 0.8128, 0.8075, 0.7759], ["Ti", 0.5444, 0.643, 0.2861], ["Ti", 0.7974, 0.3742, 0.4317], ["O", 0.2498, 0.8653, 0.2805], ["O", 0.0764, 0.7535, 0.2746], ["O", 0.7369, 0.257, 0.1063], ["O", 0.2864, 0.4008, 0.1912], ["Ti", 0.0739, 0.4128, 0.3872], ["Ti", 0.6866, 0.9871, 0.9699], ["O", 0.3035, 0.6208, 0.353], ["O", 0.4046, 0.7542, 0.8379], ["O", 0.4567, 0.5538, 0.1827], ["O", 0.2626, 0.3668, 0.741], ["O", 0.4696, 0.115, 0.753], ["La", 0.2532, 0.0566, 0.533], ["O", 0.6389, 0.3754, 0.45], ["O", 0.1442, 0.8253, 0.9649], ["O", 0.4175, 0.9299, 0.5918], ["O", 0.6555, 0.946, 0.1339], ["Ti", 0.6501, 0.4322, 0.7714], ["Ti", 0.5055, 0.3085, 0.4938], ["O", 0.4264, 0.0004, 0.1454], ["O", 0.4966, 0.7852, 0.2426], ["O", 0.2369, 0.1275, 0.337], ["O", 0.9595, 0.8561, 0.8336], ["O", 0.546, 0.9034, 0.9393], ["O", 0.6593, 0.9586, 0.5835], ["O", 0.7353, 0.9681, 0.819], ["Ti", 0.6369, 0.2769, 0.9986], ["O", 0.0495, 0.1568, 0.5152], ["O", 0.2315, 0.3594, 0.4096], ["O", 0.0829, 0.375, 0.569], ["O", 0.8897, 0.1188, 0.6637], ["O", 0.6543, 0.5255, 0.6366], ["O", 0.0943, 0.5293, 0.8216], ["Ti", 0.3234, 0.3319, 0.0338], ["Ti", 0.1458, 0.9167, 0.8049], ["O", 0.6983, 0.2939, 0.8469], ["O", 0.8467, 0.8142, 0.3535], ["Ti", 0.9778, 0.9218, 0.9739], ["O", 0.8573, 0.5634, 0.0798], ["O", 0.6718, 0.4535, 0.0411], ["O", 0.0777, 0.0323, 0.9216], ["O", 0.7534, 0.756, 0.9242], ["La", 0.3932, 0.0467, 0.9459], ["Ti", 0.1471, 0.7886, 0.418], ["O", 0.63, 0.7543, 0.7352], ["La", 0.2337, 0.6534, 0.9063], ["O", 0.3454, 0.4939, 0.9953], ["O", 0.5463, 0.3154, 0.6741], ["O", 0.7159, 0.7307, 0.5154], ["O", 0.1097, 0.5202, 0.2786], ["O", 0.8127, 0.4287, 0.278], ["O", 0.3667, 0.2434, 0.9003], ["O", 0.8734, 0.883, 0.6137], ["O", 0.3414, 0.2373, 0.5885], ["O", 0.6472, 0.942, 0.3689], ["Ti", 0.2903, 0.0077, 0.2367], ["Ti", 0.9661, 0.2571, 0.6353], ["Ti", 0.6018, 0.6593, 0.5981], ["Ti", 0.2549, 0.3914, 0.5748], ["O", 0.9472, 0.3382, 0.0723], ["O", 0.9818, 0.8546, 0.1194], ["La", 0.8304, 0.9625, 0.2289], ["Ti", 0.1277, 0.3815, 0.8326], ["O", 0.5189, 0.6302, 0.448], ["La", 0.0047, 0.5752, 0.6316], ["O", 0.8621, 0.6824, 0.7148], ["Ti", 0.5349, 0.9281, 0.2442], ["O", 0.8847, 0.0206, 0.438], ["O", 0.9813, 0.0915, 0.2328], ["O", 0.8266, 0.2294, 0.3922], ["La", 0.067, 0.1841, 0.0757], ["Ti", 0.5039, 0.502, 0.0324], ["O", 0.8409, 0.3407, 0.5988], ["Ti", 0.5565, 0.7613, 0.8789], ["O", 0.4276, 0.995, 0.3671], ["O", 0.4061, 0.4411, 0.5215], ["O", 0.0406, 0.2898, 0.3089], ["O", 0.0456, 0.6949, 0.4843], ["O", 0.0155, 0.2892, 0.781], ["O", 0.7656, 0.5196, 0.8444], ["O", 0.4906, 0.3374, 0.0595], ["Ti", 0.1469, 0.8244, 0.1478], ["O", 0.102, 0.9986, 0.677], ["O", 0.2255, 0.5468, 0.5847], ["O", 0.6025, 0.1206, 0.965], ["Ti", 0.3552, 0.6165, 0.5067], ["Ti", 0.8176, 0.4031, 0.1227], ["La", 0.9035, 0.6342, 0.2912], ["O", 0.1906, 0.9863, 0.1187], ["O", 0.4336, 0.6757, 0.6406], ["O", 0.282, 0.765, 0.5221], ["Ti", 0.7705, 0.8701, 0.4853], ["O", 0.5742, 0.6447, 0.9895], ["O", 0.1947, 0.7745, 0.7346], ["O", 0.1682, 0.3399, 0.9765], ["O", 0.2966, 0.9528, 0.7903], ["Ti", 0.4116, 0.2537, 0.7389]]}, "run_times": ["r²SCAN and HSE06 on the channel's crystal in our DFT code (8 atoms): 8 s on 16 vCPUs (Intel Xeon).", "melt and quench of the insulator on the channel with PET-MAD, 10 runs (267 atoms): 861 to 1,700 s each on 16 vCPUs (AMD EPYC, Intel Xeon).", "r²SCAN relaxation of the stack in our DFT code, 10 runs (363 atoms): 180 to 824 s each on 16 vCPUs (AMD EPYC, Intel Xeon).", "melt, quench and vibrations of the glass with PET-MAD, on its energy's gradient, 6 runs (116 atoms): 4,289 to 5,906 s each on 4 vCPUs (AMD EPYC).", "r²SCAN relaxation of the glass in our DFT code, 6 runs (116 atoms): 348 to 1,208 s each on 16 vCPUs (AMD EPYC, Intel Xeon).", "levels of the glass in our DFT code, once with HSE06 and twice with dielectric-dependent PBE0, 6 runs (116 atoms): 371 to 544 s each on 16 vCPUs (AMD EPYC)."]}